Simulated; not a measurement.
{"formula": "GdHfN2", "space_group": "R-3m", "property": "Bader charges", "method": {"name": "r²SCAN, with Bader's analysis of the density", "program": "our DFT code", "known_error": "In our tests on over 100 crystals, our DFT code's and VASP's mean charges of an element differed by 0.01 e in the median, and by about 0.3 e at most, in perchlorates, where our DFT code's match a calculation with all the electrons."}, "notes": ["A Bader charge is not an oxidation state: in a salt it's usually smaller, and in an alloy it also counts how the atoms share the space.", "Our own script averages the atoms' charges, and gives any maximum of the density on a bond between two like atoms of a non-metal or metalloid to those atoms.", "Electrons between the atoms, as in an electride, count as an atom's unless the density has a maximum there.", "The values leave out spin–orbit coupling.", "The remaining notes are on the crystal's structure and ground state.", "r²SCAN can choose the wrong magnetic order in a metal."], "structure": {"cell": {"a": 3.311, "c": 16.65}, "sites": [["Gd", "3a", 0, 0, 0], ["Hf", "3b", 0, 0, 0.5], ["N", "6c", 0, 0, 0.2397]], "relaxed_in": "r²SCAN", "starting_structure": "a calculated one, made by putting other elements into a structure from the Materials Project or the Crystallography Open Database and relaxing it with the learned potential PET-OMat"}, "values": {"mean_charges_e": {"Gd": 1.62, "Hf": 2.22, "N": -1.92}, "mean_basin_volumes_Å3": {"Gd": 14.9, "Hf": 11.2, "N": 13.3}}, "ground_state": {"method": "r²SCAN", "program": "our DFT code", "energy_above_hull_meV_per_atom": 0, "magnetic_order": "antiferromagnetic"}, "run_times": {"this_property": ["Our DFT code, r²SCAN single point with Bader charges (16 atoms, 1,000 k-points, spin-polarised): 60 s on 16 vCPUs (AMD EPYC)."]}}